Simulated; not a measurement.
{"formula": "KY2AgS4", "space_group": "Cmcm", "property": "orbital make-up of the electronic states", "method": {"name": "r²SCAN, with Löwdin's projections of the states", "program": "our DFT code", "known_error": "In our tests on 61 crystals, our DFT code and VASP agreed within 0.05 eV on a centre and 1 point on a share nine times in ten, but another choice of orbitals often changes a share by 10 to 60% of itself, and typically moves a centre by 0.1 eV, or by 0.3 for an early metal's d and 0.7 for a metal's p."}, "notes": ["Our DFT code projects the states on free atoms' orbitals, made orthogonal by Löwdin's method, and our own script averages over energy, so counts and shares are approximate.", "A shell's centre is the mean energy of the middle 80% of its filled states, over all its element's atoms, and its marks are the means around their 10% and 90% points. Its count includes its share of the bonds, so a formally empty shell has one too.", "Energies are from the valence-band top, and states are counted down to −12 eV, or −17 for K 3p, Y 4d and S 3p. A shell may have gaps between its marks, so its centre is a mean and needn't be a level. Weight in a distant band can pull a mark far out, and the centre too.", "The shares of the highest filled and the lowest empty state are means over any states that are degenerate with them. Those within 0.3 eV can differ, since a flatter band nearby can outweigh that state.", "The rest of the states lies in shells that aren't named, such as most elements' outer s, or in no orbital, as between the atoms. Most metals' empty p shells aren't projected on, so their neighbours' counts and shares take in part of that weight.", "The d shell of Y is wide enough to take in part of the neighbours' states, so its weight in the filled states can be too high.", "The remaining notes are on the crystal's structure and ground state.", "r²SCAN puts Cu's and Ag's filled d levels too high, so such a compound's gap is typically 0.6 to 1.1 eV too narrow, and can close."], "values": {"filled_shells": {"K 3p": {"electrons_per_atom": 6.0, "centre_eV": -13.26, "lower_mark_eV": -13.4, "upper_mark_eV": -12.7}, "Ag 4d": {"electrons_per_atom": 9.7, "centre_eV": -3.81, "lower_mark_eV": -4.7, "upper_mark_eV": -1.3}, "Y 4d": {"electrons_per_atom": 1.8, "centre_eV": null, "lower_mark_eV": null, "upper_mark_eV": -1.4}, "S 3p": {"electrons_per_atom": 4.9, "centre_eV": -2.39, "lower_mark_eV": -4.3, "upper_mark_eV": -0.9}}, "shares_within_0.3_eV_of_the_valence_band_top_percent": {"S 3p": 69, "Ag 4d": 23, "Y 4d": 5, "the rest": 2}, "shares_within_0.3_eV_of_the_conduction_band_bottom_percent": {"Y 4d": 80, "S 3p": 10, "Ag 4d": 1, "the rest": 9}, "shares_of_the_highest_filled_state_percent": {"S 3p": 73, "Ag 4d": 22, "Y 4d": 3, "the rest": 2}, "shares_of_the_lowest_empty_state_percent": {"Y 4d": 79, "S 3p": 10, "Ag 4d": 2, "the rest": 9}}, "structure": {"cell": {"a": 4.038, "b": 13.43, "c": 14.152}, "sites": [["K", "4c", 0, 0.1165, 0.25], ["Ag", "4c", 0, 0.8365, 0.25], ["Y", "8f", 0, 0.3678, 0.0651], ["S", "4a", 0, 0, 0], ["S", "4c", 0, 0.4443, 0.25], ["S", "8f", 0, 0.2648, 0.6024]], "relaxed_in": "r²SCAN", "starting_structure": "a calculated one, made by putting other elements into a structure from the Materials Project or the Crystallography Open Database and relaxing it with the learned potential PET-OMat"}, "ground_state": {"method": "r²SCAN", "program": "our DFT code", "energy_above_hull_meV_per_atom": 26, "magnetic_order": "none"}, "notes_on_the_results": {"notes": ["Part of Y 4d lies far down, among the s bands, which pull its lower mark down to −11.5 eV, and can pull its centre too, which comes out at −3.57 eV, so neither is given as a value.", "The highest energy at which K 3p holds most of the states is −13.09 eV, and the next band begins 0.15 eV above that."]}, "run_times": {"this_property": ["Our DFT code, r²SCAN single point with density of states (16 atoms, 147 k-points, 784-point k-mesh for the density of states): 71 s on 16 vCPUs (Intel Xeon)."]}}